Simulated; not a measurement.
{"material": "amorphous SiO₂/largely crystalline HfO₂ with an oxide layer of 75% Pa and 25% Eu", "family": "dipole layers between amorphous silica and largely crystalline hafnia", "design": {"dopant": "Pa", "codopant": "Eu", "share": 25}, "added_cations_1e14_per_cm2": {"Eu": 1.81, "Pa": 5.44}, "method": "Learned potentials made this structure. NEP89 quenched the two films, and PET-MAD relaxed them, and then, with every mass set to 25 u, melted the middle of the stack at 5000 K, held it at 3200 K for 4.5 ps, cooled it to 1400 K in 9 ps and then to 100 K, and relaxed it. r²SCAN in VASP at 420 eV (PAW, Γ point, dipole correction) then relaxed it for up to 12 steps, towards 0.12 eV/Å. Atoms tagged 0 stayed where the potentials put them, and those tagged 2 moved as one body. A threshold shift is the vacuum step of a blank, which is the same stack with a layer of HfO₂, less this stack's. The learned potential is poor for open 4f shells, so it melted Y in place of Eu, and only the DFT relaxation tells the two apart. There Eu is trivalent, with its 4f electrons held in the core, so their levels are left out of the gap. Our DFT code has no PAW file of Eu, Gd or Yb with 4f in the core, so VASP calculated these cells. The undoped ones are our DFT code's.", "check_against_measurements": "This method missed its check: for six elements, differences between mean shifts were 0.32 V off, where 0.25 was allowed and predicting no change gives 0.44. That supports a large change's direction, and not its size. The other quantities are unchecked. No measured shift was compared for Eu. No measured shift was compared for Pa.", "limits": "There is no silicon channel, gate metal or fixed charge, and the layer was put at the interface by hand. The potentials have no explicit long-range electrostatics. PET-MAD's energies favour large dipoles more than r²SCAN's do, so it probably exaggerates differences between layers. The slab's free faces can set its gap. The melt's height is fixed by an assumed volume for each oxide, which the added thickness mostly repeats.", "note": "This is one small glass. Its step scatters from glass to glass by 0.6 to 1.2 V, depending on the layer, so only the mean of many is a prediction. A state's shares are of its weight inside VASP's PAW spheres, and another division would give other shares.", "zero_of_the_shifts": "The blank only adds HfO₂ to HfO₂, which should shift nothing, yet its vacuum step lies 0.26 ± 0.05 V from that of the stack with no layer, for an unknown cause. So the zero of these shifts is unsure by about that much, and those from the blank were mostly more negative than the measured ones.", "threshold_shift_of_all_cells_V": {"mean": -0.34, "standard_error": 0.055, "cells": 128, "mean_from_the_stack_with_no_layer": -0.075}, "r2SCAN": {"vacuum_step_hafnia_less_silica_eV": -0.939, "slab_gap_eV": 2.194, "highest_filled_state_shares": {"O": 0.95, "Si": 0.01, "Hf": 0.0, "Pa": 0.01, "Eu": 0.03}, "lowest_empty_state_shares": {"O": 0.01, "Si": 0.0, "Hf": 0.0, "Pa": 0.99, "Eu": 0.0}, "threshold_shift_V": -0.701, "largest_force_left_eV_per_angstrom": 0.18, "dopants": {"Eu": {"effective_coordination_number": 5.95, "oxygen_bond_angstrom": 2.31, "share_of_its_oxygens_on_Si": 0.69, "share_of_its_oxygens_on_Hf": 0.15}, "Pa": {"effective_coordination_number": 4.94, "oxygen_bond_angstrom": 2.15, "share_of_its_oxygens_on_Si": 0.43, "share_of_its_oxygens_on_Hf": 0.46}}, "Si_O_Si_bridges": 37, "oxygens_on_one_Si": 21, "O_O_bonds": 0}, "HSE06_on_that_structure": {"slab_gap_eV": 3.866}, "structure_from_the_learned_potentials": {"cell_angstrom": [10.5, 10.5, 30.0], "elements": "O O Si O Si O Si O O O O Si O Si O O Si O O O O O O Si O O O O Si O O O Si Si Si O O Si O O Si O Si O O Si Si O O Si O Si Si O Si Si O O O O O O O O O O O Si O O Si Si O O Hf Hf O O O Hf Hf O O O O Hf Hf O Hf O Hf Hf O O O O O O O Hf Hf O O O O O O O O O Hf Hf O O O Hf Hf O O Hf O Hf O O O O Hf O Hf Hf O Hf Hf O O O O O Hf O Hf O O O Pa Pa Pa Pa O O O Pa O O Eu O O O O O O Eu Pa O O O O O O O", "tags": "00001100111011010101000000110000100001011011001110101111010001100100101011122122111212212221211121221111211112211212122221222111222112221212122111111111111111111111111111", "positions_angstrom": [[2.664, 7.051, 7.664], [5.564, 3.476, 8.136], [6.219, 0.589, 7.166], [2.446, 10.055, 9.076], [4.816, 2.516, 11.64], [9.209, 7.582, 14.776], [6.163, 3.412, 6.635], [1.375, 8.033, 5.632], [9.622, 2.014, 18.31], [6.892, 6.582, 10.378], [8.631, 1.465, 10.688], [8.824, 4.387, 7.453], [0.387, 6.811, 17.447], [3.568, 1.003, 15.288], [7.292, 1.156, 8.278], [1.407, 6.377, 12.429], [5.41, 6.345, 6.142], [4.166, 7.24, 9.892], [6.736, 7.254, 5.832], [0.078, 10.416, 10.099], [0.376, 8.959, 7.883], [8.032, 5.595, 8.133], [9.531, 3.603, 8.694], [0.558, 3.048, 8.716], [3.46, 4.846, 8.714], [6.916, 9.828, 6.431], [2.708, 7.425, 15.608], [5.94, 1.627, 10.813], [0.179, 8.973, 6.285], [4.008, 6.889, 5.448], [3.392, 2.081, 8.736], [5.607, 4.732, 5.818], [10.253, 1.298, 10.813], [7.649, 8.38, 6.623], [3.836, 6.4, 8.591], [9.908, 4.815, 6.313], [5.872, 1.86, 6.169], [8.638, 6.967, 13.306], [5.21, 6.528, 7.74], [9.548, 7.449, 12.041], [5.521, 6.27, 15.984], [7.77, 8.082, 8.234], [0.753, 8.392, 17.761], [1.067, 8.118, 10.407], [9.162, 8.438, 5.986], [3.307, 0.58, 8.113], [7.27, 6.729, 8.912], [5.158, 1.03, 14.906], [7.762, 7.255, 17.704], [0.934, 4.253, 6.207], [10.193, 1.645, 15.134], [4.21, 3.451, 9.0], [7.169, 0.818, 10.026], [3.25, 1.885, 11.864], [1.011, 9.339, 9.342], [1.979, 1.971, 12.87], [0.987, 2.714, 5.586], [4.508, 3.672, 10.556], [1.383, 4.032, 7.737], [1.86, 5.415, 5.574], [4.829, 0.07, 7.862], [0.658, 2.601, 10.268], [6.877, 9.784, 10.32], [2.594, 0.757, 6.658], [7.766, 3.491, 6.654], [4.501, 5.197, 15.267], [0.278, 0.039, 5.778], [2.464, 6.873, 6.044], [0.972, 8.856, 13.093], [0.528, 1.597, 7.967], [0.647, 7.726, 11.947], [1.073, 1.298, 6.437], [10.074, 3.56, 20.827], [5.702, 9.748, 17.007], [6.117, 3.087, 19.07], [2.42, 8.63, 24.132], [0.95, 8.633, 22.738], [8.576, 10.095, 13.472], [8.92, 8.641, 22.531], [2.422, 1.628, 24.131], [6.271, 7.23, 19.195], [9.686, 10.469, 20.901], [7.882, 2.691, 14.534], [1.274, 10.381, 24.552], [7.23, 9.086, 19.578], [2.421, 5.126, 24.129], [10.338, 3.379, 23.016], [1.42, 4.36, 17.717], [7.674, 5.132, 24.116], [3.719, 6.879, 24.501], [5.084, 6.88, 23.026], [3.29, 1.316, 20.49], [3.718, 10.379, 24.507], [4.648, 8.638, 18.961], [5.58, 9.671, 13.079], [9.159, 5.093, 18.734], [8.921, 1.63, 22.534], [8.954, 5.33, 13.485], [0.953, 5.129, 22.733], [5.082, 10.38, 23.028], [4.038, 5.059, 20.365], [7.269, 1.245, 19.232], [4.834, 10.405, 20.817], [2.34, 3.954, 20.243], [3.666, 8.634, 22.546], [1.406, 3.412, 13.421], [10.188, 6.702, 20.842], [4.855, 3.261, 20.923], [3.193, 10.216, 16.152], [6.196, 8.631, 22.732], [5.085, 3.379, 23.025], [8.28, 5.067, 20.567], [10.23, 8.796, 18.908], [6.198, 1.628, 22.739], [0.469, 9.27, 16.419], [10.339, 6.88, 23.014], [9.011, 8.588, 20.4], [8.971, 6.884, 24.484], [6.528, 10.378, 24.55], [7.673, 8.632, 24.117], [8.924, 5.132, 22.531], [3.235, 8.496, 20.397], [1.274, 3.38, 24.552], [8.969, 10.383, 24.494], [3.67, 1.627, 22.545], [2.257, 10.149, 20.728], [9.061, 1.79, 20.2], [2.483, 6.575, 20.134], [7.676, 1.629, 24.122], [10.336, 10.383, 23.019], [3.718, 3.376, 24.501], [8.651, 1.984, 16.627], [5.857, 10.403, 18.905], [6.198, 5.132, 22.731], [6.529, 3.384, 24.547], [1.276, 6.878, 24.547], [6.373, 5.154, 19.525], [8.969, 3.382, 24.487], [3.95, 8.552, 16.9], [3.67, 5.126, 22.545], [2.834, 2.994, 17.875], [0.952, 1.631, 22.736], [6.53, 6.882, 24.545], [2.022, 1.676, 19.007], [8.934, 6.028, 16.644], [2.926, 6.285, 13.95], [9.703, 3.371, 13.902], [0.806, 5.258, 19.468], [7.557, 3.21, 20.56], [5.059, 6.658, 17.504], [8.207, 0.082, 16.021], [6.626, 9.662, 14.665], [4.615, 1.594, 18.81], [6.929, 5.479, 15.819], [5.738, 3.25, 15.076], [6.885, 2.91, 17.152], [3.459, 2.462, 16.039], [7.671, 6.968, 20.682], [5.272, 3.147, 13.02], [4.327, 4.17, 18.495], [5.349, 7.763, 15.338], [5.693, 8.15, 11.361], [10.198, 9.877, 14.592], [7.152, 7.53, 13.15], [9.574, 4.084, 15.988], [2.299, 8.52, 18.268], [4.152, 7.128, 12.779], [2.4, 1.01, 14.117], [4.88, 6.941, 20.866], [0.442, 1.33, 12.351]]}, "structure_after_r2SCAN": {"cell_angstrom": [10.5, 10.5, 30.0], "elements": "O O Si O Si O Si O O O O Si O Si O O Si O O O O O O Si O O O O Si O O O Si Si Si O O Si O O Si O Si O O Si Si O O Si O Si Si O Si Si O O O O O O O O O O O Si O O Si Si O O Hf Hf O O O Hf Hf O O O O Hf Hf O Hf O Hf Hf O O O O O O O Hf Hf O O O O O O O O O Hf Hf O O O Hf Hf O O Hf O Hf O O O O Hf O Hf Hf O Hf Hf O O O O O Hf O Hf O O O Pa Pa Pa Pa O O O Pa O O Eu O O O O O O Eu Pa O O O O O O O", "tags": "00001100111011010101000000110000100001011011001110101111010001100100101011122122111212212221211121221111211112211212122221222111222112221212122111111111111111111111111111", "positions_angstrom": [[2.664, 7.051, 7.664], [5.564, 3.476, 8.136], [6.219, 0.589, 7.166], [2.446, 10.055, 9.076], [4.81, 2.434, 11.568], [9.319, 7.487, 14.686], [6.163, 3.412, 6.635], [1.375, 8.033, 5.632], [9.862, 1.716, 18.158], [6.91, 6.485, 10.367], [8.669, 1.433, 10.669], [8.824, 4.387, 7.453], [0.57, 6.502, 17.229], [3.755, 0.738, 15.09], [7.292, 1.156, 8.278], [1.594, 6.428, 12.464], [5.41, 6.345, 6.142], [4.115, 7.264, 9.879], [6.736, 7.254, 5.832], [0.102, 10.35, 10.108], [0.376, 8.959, 7.883], [8.032, 5.595, 8.133], [9.531, 3.603, 8.694], [0.558, 3.048, 8.716], [3.46, 4.846, 8.714], [6.916, 9.828, 6.431], [2.972, 7.039, 15.354], [5.994, 1.614, 10.79], [0.179, 8.973, 6.285], [4.008, 6.889, 5.448], [3.392, 2.081, 8.736], [5.607, 4.732, 5.818], [10.284, 1.249, 10.775], [7.649, 8.38, 6.623], [3.836, 6.4, 8.591], [9.908, 4.815, 6.313], [5.872, 1.86, 6.169], [8.755, 6.844, 13.23], [5.21, 6.528, 7.74], [9.667, 7.249, 11.944], [5.716, 5.998, 15.857], [7.77, 8.082, 8.234], [0.949, 8.089, 17.514], [1.121, 8.023, 10.318], [9.162, 8.438, 5.986], [3.307, 0.58, 8.113], [7.294, 6.724, 8.913], [5.364, 0.791, 14.753], [7.94, 6.961, 17.547], [0.934, 4.253, 6.207], [10.383, 1.513, 14.967], [4.21, 3.451, 9.0], [7.207, 0.785, 10.001], [3.275, 1.731, 11.671], [1.038, 9.296, 9.324], [2.09, 1.827, 12.768], [0.987, 2.714, 5.586], [4.523, 3.652, 10.552], [1.383, 4.032, 7.737], [1.86, 5.415, 5.574], [4.829, 0.07, 7.862], [0.669, 2.578, 10.261], [6.908, 9.758, 10.3], [2.594, 0.757, 6.658], [7.766, 3.491, 6.654], [4.68, 4.927, 15.19], [0.278, 0.039, 5.778], [2.464, 6.873, 6.044], [0.926, 8.936, 12.884], [0.528, 1.597, 7.967], [0.738, 7.679, 11.873], [1.073, 1.298, 6.437], [10.316, 3.262, 20.553], [5.903, 9.478, 16.77], [6.326, 2.786, 18.895], [2.621, 8.304, 23.841], [1.15, 8.307, 22.447], [8.571, 9.89, 13.405], [9.121, 8.315, 22.24], [2.623, 1.302, 23.84], [6.448, 6.969, 18.992], [9.877, 10.139, 20.636], [8.043, 2.473, 14.268], [1.475, 10.055, 24.261], [7.417, 8.799, 19.338], [2.622, 4.8, 23.838], [10.538, 3.053, 22.725], [1.598, 4.027, 17.497], [7.875, 4.806, 23.825], [3.92, 6.553, 24.211], [5.285, 6.555, 22.735], [3.47, 0.948, 20.227], [3.919, 10.053, 24.216], [4.831, 8.383, 18.715], [5.412, 9.385, 13.127], [9.372, 4.818, 18.48], [9.122, 1.305, 22.243], [9.088, 5.222, 13.501], [1.154, 4.803, 22.442], [5.283, 10.054, 22.738], [4.265, 4.744, 20.074], [7.465, 0.941, 19.075], [5.042, 10.095, 20.567], [2.608, 3.568, 19.891], [3.867, 8.308, 22.255], [1.625, 3.312, 13.331], [10.36, 6.386, 20.563], [5.082, 2.973, 20.668], [3.425, 9.9, 15.89], [6.397, 8.306, 22.442], [5.286, 3.054, 22.734], [8.46, 4.81, 20.3], [10.411, 8.506, 18.643], [6.399, 1.303, 22.448], [0.71, 8.978, 16.18], [10.54, 6.555, 22.724], [9.196, 8.276, 20.131], [9.172, 6.558, 24.193], [6.729, 10.052, 24.26], [7.874, 8.306, 23.826], [9.125, 4.806, 22.24], [3.423, 8.136, 20.131], [1.475, 3.055, 24.262], [9.17, 10.057, 24.203], [3.871, 1.301, 22.254], [2.466, 9.785, 20.461], [9.226, 1.472, 20.008], [2.672, 6.203, 19.86], [7.877, 1.303, 23.831], [10.537, 10.057, 22.728], [3.919, 3.05, 24.21], [8.913, 1.785, 16.504], [6.053, 10.117, 18.679], [6.399, 4.806, 22.44], [6.73, 3.058, 24.256], [1.477, 6.552, 24.256], [6.571, 4.871, 19.306], [9.17, 3.056, 24.196], [4.105, 8.232, 16.663], [3.871, 4.8, 22.254], [3.03, 2.694, 17.714], [1.153, 1.306, 22.446], [6.731, 6.556, 24.254], [2.248, 1.266, 18.714], [9.125, 5.81, 16.444], [3.122, 5.736, 13.778], [9.833, 3.205, 13.753], [0.999, 4.872, 19.276], [7.783, 2.941, 20.348], [5.223, 6.377, 17.364], [8.506, -0.105, 15.924], [6.704, 9.404, 14.556], [4.83, 1.298, 18.589], [7.121, 5.207, 15.692], [5.926, 3.013, 15.005], [7.136, 2.617, 17.01], [3.64, 2.167, 15.886], [7.841, 6.691, 20.462], [5.112, 3.049, 12.996], [4.59, 3.856, 18.227], [5.594, 7.482, 15.208], [5.649, 8.041, 11.344], [10.263, 9.758, 14.496], [7.272, 7.414, 13.084], [9.701, 3.816, 15.823], [2.496, 8.171, 18.02], [4.437, 6.51, 12.663], [2.57, 0.822, 13.947], [5.051, 6.64, 20.591], [0.504, 1.283, 12.305]]}, "run_times": ["melt and quench of 2 cells with the learned potential PET-MAD, 64 runs (170 atoms): 2,748 to 5,863 s each on 4 vCPUs (AMD EPYC, Intel Xeon).", "r²SCAN relaxation in VASP, 128 runs (170 atoms): 1,240 to 6,112 s each on 16 vCPUs (AMD EPYC, Intel Xeon).", "HSE06 single point in VASP, 4 runs (170 atoms): 1,778 to 3,280 s each on 16 vCPUs (AMD EPYC)."]}